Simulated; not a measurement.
{"formula": "Ba3Pd2ThO9", "space_group": "P-3m1", "property": "refractive index and optical absorption", "method": {"name": "r²SCAN by independent particles, moved to HSE06's gap, without excitons, local fields, phonons or spin–orbit coupling", "program": "dft", "known_error": "In our tests on 54 crystals with direct gaps over 1.2 eV, it missed the refractive index measured below the gap by 3% on average, while Abbe numbers were about a quarter too high, and absorption near the edge was often only half the measured."}, "notes": ["The onsets share the error of HSE06's gap. We have no test on such crystals, and in our tests on nine compounds of Pd, Pt or Ir without moments, none an oxide, fluoride or chloride, HSE06 missed the measured gap by 0.3 eV on average, either way."], "caution": "Some of these results are doubtful; see the notes after them.", "values": {"refractive_index_at_long_wavelengths": 2.66, "electronic_permittivity": 7.09, "refractive_index_at_589_nm": 3.08, "refractive_index_at_589_nm_by_polarisation": {"across c": 3.05, "along c": 3.16}, "birefringence_at_long_wavelengths": 0.01, "birefringence_at_589_nm": 0.11, "abbe_number": null, "onset_of_direct_absorption_at_1_per_μm_eV": 1.83, "onset_above_band_gap_eV": 0.01, "onset_of_direct_absorption_at_10_per_μm_eV": 2.35, "direct_absorption_at_589_nm_per_μm": 7.0, "efficiency_of_an_ideal_solar_cell_0.5_μm_thick_by_direct_absorption_percent": 26.3}, "structure": {"cell": {"a": 5.873, "c": 7.388}, "sites": [["Ba", "1a", 0, 0, 0], ["Ba", "2d", "1/3", "2/3", 0.2927], ["Pd", "2d", "1/3", "2/3", 0.8382], ["Th", "1b", 0, 0, 0.5], ["O", "3e", 0.5, 0, 0], ["O", "6i", 0.1757, 0.8243, 0.6829]], "relaxed_in": "r²SCAN", "starting_structure": "a calculated one from the Alexandria database"}, "ground_state": {"method": "r²SCAN", "program": "dft", "energy_above_hull_meV_per_atom": 66, "magnetic_order": "none"}, "notes_on_the_results": {"notes": ["Every transition is moved up by 1.20 eV, which makes the least direct gap 1.82 eV, as in HSE06. That is also its band gap.", "The transition across r²SCAN's least direct gap, at Γ, is weak: its Kane energy 2|p|²/m is 0.15 eV, as a mean over polarisations. Several states lie at each end, and the Kane energy is summed over those at one end. The first transition at that point whose mean Kane energy is 1 eV or more lies 0.66 eV higher.", "Up to 9 eV, the mean ε₂, smoothed by 0.1 eV, has peaks of 3.7 at 2.5 eV, 11 at 3.4 eV and 6.6 at 4.7 eV.", "Light of 589 nm lies above the direct gap, so the index there is the real part of a complex one, which we haven't tested and which can change fast with the wavelength. The mean index doesn't rise from 656 nm to 486, where it is 3.22 and 3.02, so it has no Abbe number.", "Sunlight (AM1.5G) offers 19.1 mA/cm² above the band gap of 1.82 eV, of which a film 500 nm thick on a mirror, with no reflection at its front, absorbs 18.8. With only the radiative loss of a perfect absorber with that gap, a film's efficiency would be 26.3%. That is as uncertain as the absorption near the edge.", "The shift exceeds the gap that it corrects, so the strength of the absorption near the edge is uncertain.", "The remaining notes are on the crystal's structure and ground state.", "In our tests on compounds of Rh, Ir, Pd, Pt or Au with oxygen or a halogen, so narrow a gap in r²SCAN was typically 45 to 65% narrower than HSE06's, which may itself be too wide."]}, "run_times": {"this_property": ["HSE06 single point with band energies (15 atoms, 100 k-points, bands at 4 k-points): 38 s on 16 vCPUs (Intel Xeon).", "r²SCAN single point with independent-particle optics (15 atoms, 144 k-points, 150 bands, k·p interpolation between the k-points): 76 s on 4 vCPUs (Intel Xeon).", "r²SCAN single point with independent-particle optics (15 atoms, 144 k-points, 1 k-point for the optics, 57 empty bands): 27 s on 4 vCPUs (Intel Xeon).", "Together these used 17 vCPU-minutes."]}}